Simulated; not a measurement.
{"formula": "CaYNi2", "space_group": "R3m", "property": "plasma frequency and Fermi velocity", "method": {"name": "r²SCAN+rVV10", "program": "The DFT code and BoltzTraP2 26.3.1", "known_error": "In our tests on 28 metals, its plasma frequencies missed the measured ones by 13% in the median and were mostly too high, most of all in the magnets Fe and FeSn, at 1.7 and 2.6 times the measured."}, "notes": ["BoltzTraP2 interpolated the bands from 1794 irreducible k-points. The sums over the Fermi surface are at 300 K, without spin–orbit coupling. The plasma frequency is Drude's, unscreened. All electrons are taken to have one mean free path λ, which isn't calculated. Correlations that make electrons heavier are left out.", "These are the figures of the magnetic order that is given, and can change much with that order."], "caution": "The crystal's structure or ground state is in some doubt; see the notes after the results.", "values": {"plasma_frequency_eV": 3.17, "rms_fermi_velocity_1e5_m_per_s": 4.23, "resistivity_times_mean_free_path_1e-16_ohm_m2": 22.7, "lowest_plasma_frequency_eV": 2.92, "highest_plasma_frequency_eV": 3.62, "resistivity_times_mean_free_path_along_best_axis_1e-16_ohm_m2": 20.7, "resistivity_times_mean_free_path_along_worst_axis_1e-16_ohm_m2": 23.8, "spin_polarisation_of_current_percent": 16}, "structure": {"cell": {"a": 3.94, "c": 21.07}, "sites": [["Ca", "3a", 0, 0, 0], ["Y", "3a", 0, 0, 0.1736], ["Ni", "3a", 0, 0, 0.4267], ["Ni", "3a", 0, 0, 0.7609]], "relaxed_in": "r²SCAN+rVV10", "starting_structure": "a calculated one from the Alexandria database"}, "ground_state": {"method": "r²SCAN+rVV10", "program": "dft", "energy_above_hull_meV_per_atom": 98, "magnetic_order": "ferromagnetic", "kind_of_order_is_decided_in_this_method": false}, "notes_on_the_results": {"notes": ["The plasma frequency is 2.92 eV in the ab plane and 3.62 along c, with a root mean square of 3.17.", "The resistivity times λ is 23.8 × 10⁻¹⁶ Ω m² in the ab plane and 20.7 along c, with a harmonic mean of 22.7.", "The mean plasma frequency is 2.42 eV for the majority spin and 2.05 eV for the minority spin, which add in squares. In these sums the two spins have 0.31 and 0.20 states per eV and atom, with root-mean-square velocities of 4.12 and 4.42 × 10⁵ m/s. With one relaxation time, the current's spin polarisation is 16%, in favour of the majority spin.", "The remaining notes are on the crystal's structure and ground state.", "The magnetic order is undecided, since the lowest states are too close to rank with confidence. DFT often gives a metal weak moments that the real one lacks, so this one's may not be real."]}, "run_times": {"this_property": ["r²SCAN+rVV10 single point with band energies, 8 runs (4 atoms, 2,704 k-points, spin-polarised): from 20 s to 73 s (both of those: bands at 320 k-points) on 16 vCPUs, summing to 4.5 min.", "BoltzTraP2, band interpolation and Boltzmann transport, 4 runs (4 atoms, 7 bands): from 6 s (98 irreducible k-points) to 22 s (1,794 irreducible k-points) on 4 vCPUs (Intel Xeon), summing to 42 s.", "Together these used 76 vCPU-minutes."]}}